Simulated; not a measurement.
{"formula": "SrTiN2", "space_group": "P4/nmm", "property": "point defect", "of": {"defect": "Ti on Sr's site"}, "method": {"name": "DD-RSH-CAM supercell at one k-point, with the atoms held where r²SCAN left them after a search in PBEsol, and corrected for its size", "program": "Our DFT code for the hybrid's energies, with VASP 6.6.1 for the search and the defect's orbitals, our DFT code for the band gap and the permittivities, and pydefect 0.10.1 for the correction", "known_error": "This sort of defect wasn't checked systematically, but donors' levels deeper than 0.1 eV were 0.4 eV from measured ones on average, and anion vacancies' 0.2 eV. Those checks against measurement, and any on this hybrid's levels in the notes, took its energies from VASP, and weren't repeated with our DFT code's, which are used here."}, "notes": ["Charges from +2 to 0 were calculated, in a supercell of 64 atoms whose images lie 10.9 Å apart. There, at one mean-value k-point, away from Γ, VASP relaxed twelve defect structures with PBEsol, and then, with r²SCAN, the best at each charge that the defect held. A relaxation stops, often at its first step in the second functional, once it is predicted to gain under 4 meV more in the first or 8 meV in the second, and that gain is counted. One that runs out of steps may have up to 50 meV left. The size correction (after Kumagai and Oba) uses a static permittivity of 19 to 28 by axis.", "Where Ti has a partly filled d or f shell, its levels are less sure, since its structures and spins come from semilocal functionals, and a hybrid too can misplace such a shell.", "Each charge's spin was chosen at a k-point that splits degenerate levels, and in PBEsol unless another came close there, so a higher one may be the true one. Only the nearest neighbours are listed, so longer bonds may be left out.", "The remaining notes are on the crystal's structure and ground state.", "The gap in r²SCAN is typically 20 to 30% too narrow, by our tests."], "caution": "Some of these results are doubtful; see the notes after them.", "values": {"host_band_gap_eV": 2.34, "stable_charges": [2, 1, 0], "further_charges_may_be_stable": true, "transition_levels": [{"charges": "+2/+1", "above_valence_band_eV": 1.3, "below_conduction_band_eV": 1.03}, {"charges": "+1/0", "above_valence_band_eV": null, "below_conduction_band_eV": null}]}, "structure": {"origin_choice": 2, "cell": {"a": 3.879, "c": 7.706}, "sites": [["Sr", "2c", 0.25, 0.25, 0.3382], ["Ti", "2c", 0.25, 0.25, 0.9133], ["N", "2a", 0.75, 0.25, 0], ["N", "2c", 0.25, 0.25, 0.6765]], "relaxed_in": "r²SCAN", "starting_structure": "a calculated one from the Materials Project"}, "ground_state": {"method": "r²SCAN", "program": "our DFT code", "energy_above_hull_meV_per_atom": 0, "magnetic_order": "none"}, "notes_on_the_results": {"notes": ["VASP then ran DD-RSH-CAM on four of the defect's structures and on the perfect cell, with the atoms held. Those are the states that were stable in r²SCAN or might become so, with any other spin that lay lowest in PBEsol but that neither of the two could hold, and the hybrid hasn't tested any other charge. The valence-band top is the perfect cell's highest level, moved by r²SCAN's step from its k-point to the true top, and the gap of 2.3 eV is DD-RSH-CAM's by our DFT code. DD-RSH-CAM's share of exact exchange falls from 100% at short range to 14% at long range, which is the inverse of the crystal's electronic permittivity, and is half way between at 0.3 Å. Where a band edge is made of d levels whose shell isn't full, DD-RSH-CAM's gap can be far too wide: by 1 to 3 eV in the monoxides from MnO to NiO (Liu et al., 2020, J. Phys.: Condens. Matter 32, 015502). In our tests it is 0.7 eV too wide in TiO₂, whose shell is empty, and in LiCoO₂, whose cobalt has no moment, it is 6.5 eV where HSE06 gives 4.2. Our DFT code then ran each of VASP's DD-RSH-CAM supercells again, with its own PAW files, starting from VASP's spins, and sought no other spin. The hybrid's energies and forces, the potentials for its size corrections and the perfect cell's levels are all our DFT code's. VASP's runs give only the shapes and heights of the defect's orbitals, which decide whether a state counts, and the atoms' shares of the spin.", "As the Fermi level rises through the gap, the defect's charge goes from +2 to +1, then 0. (+2/+1) lies 1.30 eV above the valence-band top and 1.03 eV below the conduction-band bottom. (+1/0) isn't settled: at a charge of 0, a further electron may well be held like the one before it, but this method can't show by how much. It isn't known whether the defect can turn negative.", "Counting from the valence-band top, the study from r²SCAN's energies, in HSE06's gap of 2.0 eV, has (+2/+1) at 1.61 eV; (+1/0) not settled. That puts (+2/+1) 0.35 eV below HSE06's conduction-band bottom. That study's figures are by VASP.", "At a charge of +2, it has 4 N at 1.94 to 2.20 Å, where Sr had 5 N at 2.61 to 2.75 Å (of which 1 N is now 3.33 Å away), and lies 0.6 Å off the site. At a charge of +1, with one unpaired electron and 81% of the atoms' spin on one Ti, it has 3 N at 1.99 to 2.05 Å, where Sr had 5 N at 2.61 to 2.75 Å (of which 2 N are now 3.34 Å away), and lies 0.7 Å off the site.", "At a charge of +2, DD-RSH-CAM leaves a force of 0.8 eV/Å, net of any in the perfect cell, on an atom, so that state might gain up to some tenths of an eV by relaxing.", "These further numbers aren't settled. By DD-RSH-CAM's own states, at +2, +1 and 0, (+1/0) lies 0.35 eV inside the conduction band. The energy of so spread an electron depends on the cell. At its one k-point, the perfect crystal's lowest empty level lies 0.74 eV above the conduction-band bottom, and the electron gains up to 0.26 eV by exchange with itself."]}, "run_times": {"this_property": ["Our DFT code, r²SCAN DFPT permittivity and Born charges with their ground state (8 atoms, 192 k-points, further k-points of its own for the field's response): 19 s on 16 vCPUs (AMD EPYC).", "Our DFT code, RPA@r²SCAN dielectric matrix at one q-point with its ground state (8 atoms, 4 k-points, 1,041 empty bands, 150 eV screening cutoff): 9 s on 16 vCPUs (AMD EPYC).", "Our DFT code, DD-RSH-CAM single point (8 atoms, 128 k-points): 23 s on 16 vCPUs (AMD EPYC).", "Our DFT code, DD-RSH-CAM's screened stand-in single point with band energies (8 atoms, 128 k-points, bands at 4 k-points): 55 s on 16 vCPUs (AMD EPYC).", "Our DFT code, r²SCAN single point (8 atoms, 72 k-points): 4 s on 4 vCPUs (AMD EPYC).", "Our DFT code, HSE06 single point with band energies (8 atoms, 128 k-points, bands at 4 k-points): 36 s on 16 vCPUs (Intel Xeon).", "Our DFT code, r²SCAN single point with band energies (8 atoms, 216 k-points, bands at 4 k-points): 6 s on 4 vCPUs (Intel Xeon 6975P-C).", "Our DFT code, r²SCAN DFPT Γ-point phonons, permittivity and Born charges with their ground state (8 atoms, 192 k-points, further k-points of its own for the field's response): 53 s on 4 vCPUs (Intel Xeon 6975P-C).", "pydefect, finite-size charge corrections, 17 runs: 2 to 4 s each on 4 vCPUs, summing to 42 s.", "Our DFT code, DD-RSH-CAM single point of a supercell, 5 runs (64 atoms, 1 k-point): from 2.2 min to 9.7 min (spin-polarised) on 4 vCPUs (Intel Xeon), summing to 34 min.", "Its runs, timed or not, include those on the perfect crystal, and the semilocal search for the defect's structures."]}}